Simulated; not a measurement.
{"step": "SiCl3N(CH3)2* → SiCl2N(CH3)2* + Cl*", "face": "tetragonal MoSi₂(110)", "about": "Part of a network of reactions for the thermal atomic layer deposition of MoSi2 on itself. The slab was cut from the crystal at rev-vdW-DF2's lattice (a = 3.215, c = 7.867 Å), and is 6.8 Å thick, with its lowest 50% of atoms held and Mo and Si outermost. In rev-vdW-DF2 its surface energy is 8% above that of the lowest face that was tried, (112), at chemical potentials midway between those of the film's equilibria with its two neighbouring solids. In rev-vdW-DF2's tests of this slab with Cl, CO and an adatom, a finer k-mesh than the energies' moved an energy of adsorption by up to 0.005 eV (0.2%), a wider cell (where the site was the same) by 0.007 eV (0.3%), and more held layers by 0.04 eV (2.1%), where the percentages are of those energies' mean size. The film is taken to be this form of the crystal, though it may grow in another, or be amorphous.", "method": "Plane-wave PAW DFT in our DFT code. rev-vdW-DF2 made the structures and vibrations, from starts that learned potentials proposed, and r²SCAN+rVV10, optB88-vdW and RPBE are single points on those structures. optB88-vdW is close kin to rev-vdW-DF2, so their agreement shows little, and RPBE has no dispersion, so it binds large fragments too weakly. A star marks what is adsorbed. Each fragment is alone in its cell on a clean face, where a film that grows is crowded and rough. Energies are electronic, with no zero-point energy unless they say so. The slab is Mo28Si56, with its lowest 42 atoms held, in a cell of 1.25 nm² by 25 Å, with a dipole correction. Its k-mesh is 2×2 shifted for structures and 3×3 for energies, which are extrapolated from a Gaussian smearing of 0.2 eV. Each energy had a search for lower electronic states. rev-vdW-DF2's also tested for a magnet, and the other methods have spin only where it found one. Wavenumbers are with the slab held still, so by the reduced mass the stretch of a bond to one of its atoms is too low, by up to about half where that atom is much the lighter. Reactants and products are each at their lowest found, and apart, from runs that aren't among those timed here. For a metal complex that any cycle doses, a whole silane, H2, O2, O3 and N2O, that is only among the forms in which it lands from the gas. Free molecules and solids were relaxed in rev-vdW-DF2 too, in cells and meshes of their own, and each method has one cutoff for them and the slab. Atoms count as bonded within 1.22 times the sum of their covalent radii plus 0.1 Å, and hollows of different stacking aren't told apart.", "search": "The learned potential PET-MAD began 18 scans and 40 guesses with the bonds half made, and refined the lowest, which it also tried at 24 other places. Another learned potential climbed from 32 copies of the lowest tops. DFT tried 3 of the lowest paths, and a lower one may exist. Moves between sites and conformers are taken to be faster than the step. One calculator jumped between all these structures, which is the likely cause of any warning on its trajectory's energy.", "known_errors": ["Against 15 barriers of small molecules on Ru, Rh, Ir and NiAl, derived from measurements (three are those of functionals that match molecular beams, one of them RPBE), the mean absolute error was 0.41 eV (46% of the mean size) in rev-vdW-DF2, 0.50 (55%) in r²SCAN+rVV10, 0.35 (39%) in optB88-vdW and 0.16 (18%) in RPBE. On average rev-vdW-DF2 put the 7 from the gas 0.56 eV (77%) too low, the 5 splittings on the surface 0.29 eV (31%) too low and the 3 recombinations 0.28 eV (22%) too high. In rev-vdW-DF2, 29 differences between them of over 0.2 eV (0.87 on average) were 58% off, and 86% had the right sign. So rev-vdW-DF2 missed our pass mark (0.2 eV and 25%, with differences under 50% off and 85% right in sign). RPBE met it. Trends between faces are barely tested. No measured case had a halogen, a precursor or a large ligand, or was on Mo or a silicide.", "A random 162 steps were searched again on PET-MAD alone, about three times as hard and from another seed. In rev-vdW-DF2 its top was over 0.1 eV lower (about 14% of a typical barrier) in 24, and that much higher in 11. Only 10 of the lower ones were converged saddles that lead to the products, and those were at most 0.5 eV lower.", "As a test of the program alone, VASP made r²SCAN+rVV10 single points on the same structures for 1099 steps of smaller fragments without spin. Its barriers differed from our DFT code's by a mean 0.004 eV (0.6% of their mean size), and by at most 0.03."], "outcome": "In DFT a rough band between a minimum of the reactants and one of the products showed no saddle above both, so the top is the highest minimum on it.", "top_above_the_reactants_eV": {"rev-vdW-DF2": 0.0, "r²SCAN+rVV10": 0.0, "optB88-vdW": 0.0, "RPBE": 0.0, "range": "0.00 eV, of values near zero (0.00 eV without RPBE)"}, "top_above_the_free_molecule_eV": {"rev-vdW-DF2": -1.71, "r²SCAN+rVV10": -1.53, "optB88-vdW": -1.74, "RPBE": 0.16, "range": "1.90 eV, 148% of their mean size (0.21 eV without RPBE)", "signs": "differ, but only by RPBE's"}, "reaction_energy_eV": {"rev-vdW-DF2": -0.7, "r²SCAN+rVV10": -0.84, "optB88-vdW": -0.72, "RPBE": -0.94, "range": "0.24 eV, 30% of their mean size (0.14 eV without RPBE)", "signs": "agree"}, "rates": {"about": "By transition-state theory, at kT/h over the highest in free energy of the top and the two sides, with no tunnelling, diffusion or count of equivalent paths. Where two fragments meet, a constant is per site, and is to be multiplied by both coverages. The adsorbate's atoms vibrate harmonically on a rigid slab, with imaginary modes and those under 50 cm⁻¹ raised to that, which understates the entropy of what is loosely bound.", "°C": [200, 300, 400], "forward": {"rev-vdW-DF2_zero_point_change_to_the_top_eV": 0.0, "rev-vdW-DF2_prefactor_over_the_top_at_300_°C_per_s": "1.1e+13", "log10_rate_constant_per_s": {"rev-vdW-DF2": [13.0, 13.0, 13.1], "r²SCAN+rVV10": [13.0, 13.1, 13.1], "optB88-vdW": [13.0, 13.0, 13.1], "RPBE": [13.0, 13.1, 13.1], "range": [0.0, 0.1, 0.0], "range_without_RPBE": [0.0, 0.1, 0.0]}}, "backward": {"rev-vdW-DF2_zero_point_change_to_the_top_eV": 0.0, "rev-vdW-DF2_prefactor_over_the_top_at_300_°C_per_s": "1.4e+13", "log10_rate_constant_per_s": {"rev-vdW-DF2": [5.5, 6.9, 7.9], "r²SCAN+rVV10": [4.1, 5.7, 6.9], "optB88-vdW": [5.4, 6.8, 7.8], "RPBE": [3.0, 4.9, 6.2], "range": [2.5, 2.0, 1.7], "range_without_RPBE": [1.4, 1.2, 1.0]}}, "from_the_gas": {"about": "Of an ideal gas that is trapped at every collision, and then either leaves or takes this step, on 15 sites a nm².", "collisions_per_site_and_s_at_10_Pa": [6000.0, 5500.0, 5100.0], "log10_chance_per_collision": {"rev-vdW-DF2": [0.0, 0.0, 0.0], "r²SCAN+rVV10": [0.0, 0.0, 0.0], "optB88-vdW": [0.0, 0.0, 0.0], "RPBE": [-7.6, -7.1, -6.7], "range": [7.6, 7.1, 6.7], "range_without_RPBE": [0.0, 0.0, 0.0]}}}, "in_rev-vdW-DF2": {"apart": {"SiCl3N(CH3)2*": "N to 1 Mo; Si to 1 Si; Cl to 1 Mo (×2)", "SiCl2N(CH3)2*": "N to 1 Si; Si to 1 Mo and 1 Si", "Cl*": "Cl to 1 Mo"}, "along_the_path": {"before": {"eV_against_the_top_on_the_structures_mesh": 0.0, "parting_Si10–Cl12_Å": 2.43, "bonded": "N to 1 Mo; Si to 1 Si; Cl to 1 Mo (×2)"}, "top": {"eV_against_the_top_on_the_structures_mesh": 0.0, "parting_Si10–Cl12_Å": 2.43, "bonded": "N to 1 Mo; Si to 1 Si; Cl to 1 Mo (×2)"}, "after": {"eV_against_the_top_on_the_structures_mesh": -0.01, "parting_Si10–Cl12_Å": 3.24, "bonded": "N to 1 Mo; Si to 1 Si; Cl to 1 Mo (×2)"}}, "at_the_top": {"bonds_to_the_slab_Å": {"N5–Mo(s)": [2.4], "Si10–Si(s)": [2.4], "Cl11–Mo(s)": [2.55], "Cl12–Mo(s)": [2.56]}, "own_bonds_Å": {"C1–N5": 1.49, "N5–C6": 1.49, "N5–Si10": 1.88, "Si10–Cl11": 2.47, "Si10–Cl12": 2.43, "Si10–Cl13": 2.13}, "bader_charge_e": -0.85, "bader_charges_e": {"C1": 0.27, "N5": -1.32, "C6": 0.28, "Si10": 1.74, "Cl11": -0.6, "Cl12": -0.61, "Cl13": -0.71}, "work_function_eV": {"clean": 4.45, "with_it": 4.68}, "d_band_centre_of_the_bonded_atoms_when_clean_eV": -0.11, "largest_move_of_a_slab_atom_Å": 0.13, "wavenumbers_cm-1": "36 62 69 74 80 128 150 159 161 181 221 228 235 247 279 301 322 354 454 507 534 867 982 1066 1085 1133 1194 1380 1406 1419 1435 1438 1451 2918 2921 2985 2991 3011 3013", "structure_Å": "C1 0.00 0.00 3.07; H2 0.68 0.86 2.95; H3 -0.13 -0.20 4.15; H4 -0.97 0.26 2.64; N5 0.59 -1.19 2.39; C6 1.87 -1.49 3.08; H7 1.71 -1.62 4.16; H8 2.57 -0.66 2.92; H9 2.32 -2.41 2.67; Si10 -0.59 -2.65 2.46; Cl11 -2.99 -2.07 2.44; Cl12 0.37 -4.89 2.43; Cl13 -0.77 -2.86 4.57; Mo(s) 0.87 -0.88 0.02; Si(s) -0.87 -2.93 0.10; Mo(s) -3.42 -2.36 -0.06; Mo(s) 0.05 -5.39 -0.06"}}, "notes": ["In RPBE the reactant lies above the free molecule at this structure, so that method's rates here mean little."], "run_times": ["a search for a fragment's poses with the learned potential PET-MAD (97 atoms): 531 s on 16 vCPUs (AMD EPYC).", "a search for a step's saddles with the learned potential PET-MAD (97 atoms): 2,293 s on 16 vCPUs (Intel Xeon).", "rev-vdW-DF2 search for a saddle and its ends in our DFT code, with the learned potential PET-MAD choosing the steps, 2 runs (97 atoms): 843 to 897 s each on 16 vCPUs (AMD EPYC, Intel Xeon).", "rev-vdW-DF2 relaxation of a slab in our DFT code (84 atoms): 23 s on 16 vCPUs (AMD EPYC).", "rev-vdW-DF2 single point on a slab in our DFT code, with a search for lower electronic states, 3 runs (84 to 97 atoms): 23 to 313 s each on 16 vCPUs (AMD EPYC).", "r²SCAN+rVV10 single point on a slab in our DFT code, with a search for lower electronic states, 2 runs (84 to 97 atoms): 89 to 279 s each on 16 vCPUs (AMD EPYC).", "optB88-vdW single point on a slab in our DFT code, with a search for lower electronic states, 2 runs (84 to 97 atoms): 34 to 49 s each on 16 vCPUs (AMD EPYC).", "RPBE single point on a slab in our DFT code, with a search for lower electronic states, 2 runs (84 to 97 atoms): 37 to 122 s each on 16 vCPUs (AMD EPYC, Intel Xeon).", "searches for saddles and their ends with a learned potential, and not DFT (97 atoms): 20 s on one shared H100.", "rev-vdW-DF2 force constants of an adsorbate by finite differences in our DFT code, 3 runs (97 atoms): 389 to 642 s each on 16 vCPUs (AMD EPYC, Intel Xeon)."]}